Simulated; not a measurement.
{"formula": "Ac3NiGa2O9", "space_group": "P-3m1", "property": "orbital make-up of the electronic states", "method": {"name": "r²SCAN+U (U = 2.4 eV on Ni), with Löwdin's projections of the states", "program": "our DFT code", "known_error": "In our tests on eleven compounds of Cr to Ni, VASP's U, which acts on other orbitals than our DFT code's, gave the d states 1 to 9 points more of the valence edge, in one made the lowest empty state another band's, and moved the d states' centre up by up to 0.4 eV and the anion's p down by up to 0.6 in the five where those were compared, while another choice of orbitals often changes a share by 10 to 60% of itself."}, "notes": ["Our DFT code projects the states on free atoms' orbitals, made orthogonal by Löwdin's method, and our own script averages over energy, so counts and shares are approximate.", "A shell's centre is the mean energy of the middle 80% of its filled states, over all its element's atoms, and its marks are the means around their 10% and 90% points. Its count includes its share of the bonds, so a formally empty shell has one too.", "What a shell has below the lowest energy that is counted, as in the 2s bands of N, O and F, is left out, so its count can be short.", "Energies are from the Fermi level, and states are counted down to −12 eV, or −17 for Ga 4s. A shell may have gaps between its marks, so its centre is a mean and needn't be a level. Weight in a distant band can pull a mark far out, and the centre too.", "The U lowers the filled states of the shell that it acts on and raises the empty ones, so these figures depend on its size.", "Densities of states are of both spins, and are converged to about 5%, except beside narrow peaks and in dips. Those at the Fermi level are averaged over about 0.1 eV, so beside a steep edge they take in its tail.", "The rest of the states lies in shells that aren't named, such as most elements' outer s, or in no orbital, as between the atoms. Most metals' empty p shells aren't projected on, so their neighbours' counts and shares take in part of that weight.", "The d shell of Ac is wide enough to take in part of the neighbours' states, so its weight in the filled states and at the Fermi level can be too high.", "The f shell of Ac is empty in the free atom, so its count is mixed in from other states, and its weight in the filled states and at the Fermi level depends much on the projection.", "The values leave out spin–orbit coupling.", "The remaining notes are on the crystal's structure and ground state.", "r²SCAN+U can choose the wrong magnetic order, or give one to a crystal that really has none."], "caution": "The crystal's structure or ground state is in some doubt; see the notes after the results.", "structure": {"cell": {"a": 5.559, "c": 6.824}, "sites": [["Ni", "1a", 0, 0, 0], ["Ga", "2d", "1/3", "2/3", 0.3361], ["Ac", "1b", 0, 0, 0.5], ["Ac", "2d", "1/3", "2/3", 0.839], ["O", "3f", 0.5, 0, 0.5], ["O", "6i", 0.1674, 0.8326, 0.1663]], "relaxed_in": "r²SCAN+U (U = 2.4 eV on Ni)", "starting_structure": "a calculated one from the Alexandria database"}, "values": {"filled_shells": {"Ni 3d": {"electrons_per_atom": 8.1, "centre_eV": -3.53, "lower_mark_eV": -5.4, "upper_mark_eV": -1.3}, "Ga 4s": {"electrons_per_atom": 0.4, "centre_eV": -6.66, "lower_mark_eV": -8.0, "upper_mark_eV": -3.0}, "Ga 4p": {"electrons_per_atom": 0.7, "centre_eV": -4.5, "lower_mark_eV": -6.1, "upper_mark_eV": -2.1}, "Ac 6d": {"electrons_per_atom": 1.0, "centre_eV": -3.14, "lower_mark_eV": -5.3, "upper_mark_eV": -1.6}, "Ac 5f": {"electrons_per_atom": 0.4, "centre_eV": -2.86, "lower_mark_eV": -6.2, "upper_mark_eV": -1.3}, "O 2p": {"electrons_per_atom": 4.8, "centre_eV": -2.7, "lower_mark_eV": -5.4, "upper_mark_eV": -1.2}}, "states_at_the_fermi_level_per_eV_per_atom": 0.078, "mean_states_per_eV_per_atom_in_ranges_from_the_fermi_level": {"−1.5 to 0 eV": 0.49, "−0.3 to 0 eV": 0.085, "0 to 0.3 eV": 0.16, "0 to 1.5 eV": 0.044}, "shares_at_the_fermi_level_percent": {"O 2p": 67, "Ni 3d": 26, "Ga 4p": 2, "Ga 4s": 1, "the rest": 4}, "states_at_the_fermi_level_per_eV_per_atom_of_its_element": {"Ni 3d": 0.31, "Ga 4s": 0.003, "Ga 4p": 0.01, "Ac 6d": 0.001, "Ac 5f": 0.002, "O 2p": 0.087}}, "ground_state": {"method": "r²SCAN+U", "program": "our DFT code", "energy_above_hull_meV_per_atom": 20, "magnetic_order": "ferromagnetic"}, "notes_on_the_results": {"notes": ["Within 1.5 eV of the Fermi level the density of states, per eV and atom and averaged over about 0.1 eV, is highest (1.38) at −1.10 eV. Within 1.5 eV of the Fermi level it is lowest (0.000) at +1.45 eV.", "The remaining notes are on the crystal's structure and ground state.", "The Ni ions lie on a symmetry axis and, by a rough count from the net moment, may have their d level partly filled, and no run started from a Jahn–Teller distortion that alternates from ion to ion. So r²SCAN+U could have missed a gap that needs such a distortion, or an order of the orbitals or charges.", "The electrons with a U may settle in several states, and this is the lowest that a search found in this cell.", "The ground state's Fermi level lies about 0.5 eV below a gap of about 2.0 eV, with 1 hole between them for every 15 atoms.", "The crystal comes out as a metal with its U, which suits insulators: a U favours moments, and an order of charges or orbitals that would open a gap can be missed."]}, "run_times": {"this_property": ["Our DFT code, r²SCAN+U single point with density of states (15 atoms, 320 k-points, 1,960-point k-mesh for the density of states, spin-polarised): 2.2 min on 16 vCPUs (Intel Xeon)."]}}